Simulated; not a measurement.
{"formula": "TaRh3", "space_group": "Pm-3m", "property": "relaxed structure and ground state", "method": {"name": "HSEsol", "program": "dft", "in_general": "The crystal is relaxed with density functional theory in a plane-wave PAW code, using HSEsol, a hybrid of PBEsol with a quarter of exact exchange at short range, with spin. DFT starts from a learned potential's guess (PET-MAD or PET-OMat) where that lies near the starting structure, and from the starting structure too where the guess goes far. A few collinear magnetic orders are tried wherever a moment survives, and the relaxation keeps the starting symmetry unless such an order lowers it. All this is at 0 K, for perfectly ordered crystals, without zero-point energy, spin–orbit coupling, a Hubbard U or long-range dispersion forces. Here r²SCAN relaxes each crystal first and searches its magnetic orders. HSEsol then relaxes it again on a coarser k-mesh, and its energy is corrected to the usual mesh by the change that r²SCAN shows between the two. In HSE06, where we tested it, that leaves an error of about 2 meV per atom in an insulator, and up to 20 in a metal. Where both functionals give a crystal no moments and a gap of over 0.15 eV, and r²SCAN shows that the coarser mesh displaces its structure, that is corrected in the same way.", "caveats": ["HSEsol keeps HSE06's screening length, which HSE06's authors chose partly by its agreement with 13 solids' measured band gaps."]}, "notes": ["HSEsol began from r²SCAN's result, and ran on a coarser k-mesh. Its energy is corrected to the usual mesh by the change that r²SCAN shows between the two, which in a metal leaves it uncertain by 5 to 20 meV per atom."], "values": {"volume_Å3_per_atom": 13.95, "density_g_per_cm3": 14.57, "formation_energy_eV_per_atom": -0.815, "band_gap_eV": 0.0, "magnetic_order": "none"}, "structure": {"cell": {"a": 3.821}, "sites": [["Ta", "1a", 0, 0, 0], ["Rh", "3c", 0, 0.5, 0.5]], "relaxed_in": "HSEsol", "starting_structure": "a measured one from the Crystallography Open Database", "before_relaxation": {"space_group": "Pm-3m", "cell": {"a": 3.86}, "sites": [["Ta", "1a", 0, 0, 0], ["Rh", "3c", 0, 0.5, 0.5]]}}, "measured": ["Measured at an unlisted temperature: a = 3.860 Å (Transactions of the American Institute of Mining, Metallurgical and Petroleum Engineers 215, 976, 1959; COD 1537859). The relaxed volume is 3.0% smaller."], "notes_on_the_results": {"notes": ["Relaxed TaRh₃: space group Pm-3m, 4 atoms in the primitive cell, 13.95 Å³ per atom, 14.57 g/cm³", "Neighbours: Ta has 12 Rh at 2.70 Å [cuboctahedron]. Rh has 4 Ta at 2.70 Å and 8 Rh at 2.70 Å [cuboctahedron]. The shortest Ta–Ta distance is 3.82 Å.", "Formation energy: −0.815 eV per atom, from bcc Ta (space group Im-3m) and fcc Rh (space group Fm-3m).", "Magnetism: no moments. No lower state with moments came from a search in r²SCAN, or from a start with high spins in HSEsol.", "r²SCAN had relaxed the crystal to 14.42 Å³ per atom.", "Band gap (HSEsol): none, so it is a metal."]}, "run_times": {"this_calculation": ["r²SCAN single point, 6 runs (4 atoms): from 4 s (9×9×9 k-mesh, light settings) to 8 s (3,456 k-points) on 4 vCPUs, summing to 33 s.", "r²SCAN relaxation, 2 runs (4 atoms): 5 s (686 k-points, 5 steps) and 12 s (3,456 k-points, 4 steps) on 4 vCPUs.", "HSEsol single point, 3 runs (4 atoms, 500 k-points): from 25 s to 71 s (spin-polarised) on 16 vCPUs (Intel Xeon), summing to 2.6 min.", "HSEsol relaxation (4 atoms, 500 k-points, 5 steps): 88 s on 16 vCPUs (Intel Xeon).", "Together these used 68 vCPU-minutes."]}}